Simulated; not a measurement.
{"formula": "Sr2Si2O5(OH)2·H2O", "space_group": "Fdd2", "property": "electric field gradients and quadrupole couplings", "method": {"name": "r²SCAN", "program": "dft", "known_error": "In our tests on 74 crystals, 83 quadrupole couplings of various elements lay typically 10% from the measured ones, and within 25% four times in five, though small ones can be far off."}, "notes": ["The gradients are for atoms at rest. Vzz is the tensor's principal value of largest size. A coupling is the size of eQVzz/h, for the isotope's tabulated quadrupole moment Q (Stone, IAEA, INDC(NDS)-0833, 2021). A site's number counts its element's sites in the structure's order.", "Our tests had no ²H. Where water or a CH₃, NH₃ or NH₄ group turns, a measured coupling is an average, and can be far smaller.", "The remaining notes are on the crystal's structure and ground state.", "The gap in r²SCAN is typically 20 to 30% too narrow, by our tests."], "caution": "Some of these results are doubtful; see the notes after them.", "values": {"sites": {"Sr": {"Vzz_1e21_V_per_m2": -5.1, "asymmetry": 0.77, "isotope": "87Sr", "quadrupole_coupling_size_MHz": 37.6, "highest_NQR_line_MHz": 5.96}, "H1": {"Vzz_1e21_V_per_m2": 2.1, "asymmetry": 0.06, "isotope": "2H", "quadrupole_coupling_size_MHz": 0.145, "highest_NQR_line_MHz": 0.111}, "H2": {"Vzz_1e21_V_per_m2": 2.93, "asymmetry": 0.13, "isotope": "2H", "quadrupole_coupling_size_MHz": 0.202, "highest_NQR_line_MHz": 0.158}, "Si": {"Vzz_1e21_V_per_m2": -3.92, "asymmetry": 0.64}, "O1": {"Vzz_1e21_V_per_m2": 9.21, "asymmetry": 0.3, "Vzz_axis": "towards a neighbouring Si", "isotope": "17O", "quadrupole_coupling_size_MHz": 5.7, "highest_NQR_line_MHz": 1.68}, "O2": {"Vzz_1e21_V_per_m2": -11.0, "asymmetry": 0.94, "Vzz_axis": "at 90° to the line to its nearest atom, an H", "isotope": "17O", "quadrupole_coupling_size_MHz": 6.8, "highest_NQR_line_MHz": 1.82}, "O3": {"Vzz_1e21_V_per_m2": 3.98, "asymmetry": 0.45, "Vzz_axis": "towards a neighbouring Si", "isotope": "17O", "quadrupole_coupling_size_MHz": 2.46, "highest_NQR_line_MHz": 0.712}, "O4": {"Vzz_1e21_V_per_m2": 8.79, "asymmetry": 0.59, "Vzz_axis": "at 20° to the line to its nearest atom, an H", "isotope": "17O", "quadrupole_coupling_size_MHz": 5.44, "highest_NQR_line_MHz": 1.54}, "O5": {"Vzz_1e21_V_per_m2": 3.72, "asymmetry": 0.5, "Vzz_axis": "towards a neighbouring Si", "isotope": "17O", "quadrupole_coupling_size_MHz": 2.3, "highest_NQR_line_MHz": 0.661}}}, "structure": {"cell": {"a": 11.617, "b": 20.49, "c": 6.151}, "sites": [["Sr", "16b", 0.0833, 0.1761, 0], ["H", "16b", 0.0144, 0.3236, 0.9739], ["H", "16b", 0.0433, 0.0291, 0.0808], ["Si", "16b", 0.0826, 0.0658, 0.4941], ["O", "8a", 0, 0, 0.5068], ["O", "8a", 0, 0, 0.9808], ["O", "16b", 0.0253, 0.1228, 0.6369], ["O", "16b", 0.0442, 0.2916, 0.8597], ["O", "16b", 0.1123, 0.0834, 0.2473]], "relaxed_in": "r²SCAN", "starting_structure": "a guess, made by putting other elements into another crystal's structure, and relaxing or resizing it with learned potentials"}, "ground_state": {"method": "r²SCAN", "program": "dft", "energy_above_hull_meV_per_atom": 0, "magnetic_order": "none"}, "notes_on_the_results": {"notes": ["By Löwdin's projections, O1's p orbital along the axis of Vzz holds 1.59 electrons, and the two across it 1.81 each on average; O2's p orbital along the axis of Vzz holds 1.89 electrons, and the two across it 1.58 each on average; O4's p orbital along the axis of Vzz holds 1.53 electrons, and the two across it 1.78 each on average. These counts move charge from anions to cations, so they compare only between sites with like neighbours, and to about 0.03 electron. In our tests such counts followed large changes of a gradient, but not always those of about 10%.", "Where the asymmetry is near 1, Vzz's sign and axis say little."]}, "run_times": {"this_property": ["r²SCAN single point with electric field gradients (32 atoms, 96 k-points): 19 s on 16 vCPUs (Intel Xeon).", "r²SCAN single point (32 atoms, 96 k-points): 33 s on 16 vCPUs (Intel Xeon).", "Together these used 14 vCPU-minutes."]}}